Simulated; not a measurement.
{"formula": "LaMnInTe3", "space_group": "Cmcm", "property": "magnetocrystalline anisotropy and orbital moments", "method": {"name": "r²SCAN with spin–orbit coupling, in the projected form, by second variation", "program": "dft", "known_error": "On insulators with first-row d³ or high-spin d⁵ ions in our tests, it missed the measured anisotropy by up to 0.35 meV per magnetic atom. On eight of those in the DFT code, second variation missed by up to 0.13 meV, which was half of that crystal's measured value, and gave the wrong sign for one with a tiny anisotropy. r²SCAN has no unique form for spins that can tilt. On 60 random magnets with small cells, in the DFT code but with older PAW data and coarser k-meshes, the spin–orbit part in its multicollinear form, which we trust less, differed from the projected form's by a median of 21%, and had the other sign for 6. In the projected form, second variation came within 10% of self-consistent runs for 56 of the 58 of those that had both."}, "notes": ["In the calculated order, spins are opposed in all of the Mn–Mn pairs at 4.51 Å and in none at 6.16 Å. The real crystal's pattern can be another.", "The anisotropy is for 0 K, and includes the dipolar energy. We haven't tested the orbital moments against measurements.", "The remaining notes are on the crystal's structure and ground state.", "Without a U, the gap in r²SCAN+rVV10 of a compound with moments on an open d shell can be several times too narrow.", "r²SCAN+rVV10 can choose the wrong magnetic order, or give one to a crystal that really has none."], "caution": "Some of these results are doubtful; see the notes after them.", "structure": {"cell": {"a": 4.515, "b": 14.882, "c": 12.146}, "sites": [["La", "4a", 0, 0, 0], ["Mn", "4c", 0, 0.4655, 0.25], ["In", "4c", 0, 0.7576, 0.25], ["Te", "4c", 0, 0.0747, 0.25], ["Te", "8f", 0, 0.3577, 0.0709]], "relaxed_in": "r²SCAN+rVV10", "starting_structure": "a calculated one from the Open Quantum Materials Database"}, "values": {"anisotropy_constant_MJ_per_m3": 0.0081, "anisotropy_energy_meV_per_magnetic_atom": 0.01, "hard_axis": "c", "direction_is_clear_of_the_known_error": false, "orbital_moments_μB": {"spins along [1 −0.47 0]": {"Mn": 0.036}, "spins along [1 0.20 0]": {"Mn": 0.037}}}, "ground_state": {"method": "r²SCAN+rVV10", "program": "dft", "energy_above_hull_meV_per_atom": 105, "magnetic_order": "antiferromagnetic"}, "notes_on_the_results": {"notes": ["Spin–orbit coupling is added to the collinear state by second variation. In r²SCAN the spin moments within atomic spheres are Mn ±4.27 μB. Without spin–orbit coupling, and on a rough k-mesh, the gap is about 1.3 eV.", "The easiest direction comes out as [1 −0.47 0]. Spins along [1 0.20 0] cost 0.010 meV per magnetic atom more, and along c, the hardest, 0.471. The barrier between the first two is K = 0.0081 MJ/m³, to within about 0.0020 from the k-points and their smearing. K is less than semilocal functionals usually miss by in an insulator, so which direction is easier isn't settled. The order has less symmetry than the crystal, and this is for the domain whose spins are reversed by the shortest step along [1 −1 0] and kept by that along [110].", "In meV per magnetic atom, the energy along [1 0.20 0] less that along [1 −0.47 0] is made of −0.0004 from spin–orbit coupling in second variation and +0.0107 from the dipolar fields between the atoms (without a sample's shape). Half the change in each element's spin–orbit energy is La +0.0036, Mn +0.0149, In −0.0060, Te −0.0139. That splits what two elements cause together equally between them, and would add up to the first part if second order were exact.", "Orbital moments are means over a site's atoms, projected on orthogonalised (Löwdin) atomic orbitals, in second variation, and positive where parallel to the atom's spin.", "The elements' parts nearly cancel, so second variation may be far off a self-consistent result.", "The dipolar part is summed over the spin density of the run without spin–orbit coupling. It leaves out each atom's field on itself, taking an atom to be all the points that lie nearest to it. With touching spheres as the atoms, it would be +0.0108 meV per magnetic atom, in place of +0.0107.", "In its projected form, r²SCAN sees the spin density only along the direction that is being tested, so a tilt of the spins away from that direction has no exchange field.", "The finest k-mesh has 96 points, with a smearing of 0.05 eV. The directions are compared by their free energies at that smearing. The PAW data and the cutoff, of 528 eV, are the defaults of the DFT code."]}, "run_times": {"this_property": ["r²SCAN single point (24 atoms, 12 k-points, spin-polarised): 20 s on 16 vCPUs (Intel Xeon).", "NumPy and SciPy, dipolar sum over the spin density: 20 s on 16 vCPUs (Intel Xeon).", "r²SCAN single point with force-theorem magnetic anisotropy, continued from the converged state, 2 runs (24 atoms, 12 k-points, spin-polarised): 57 s and 2.8 min (96-point k-mesh for the non-self-consistent bands) on 16 vCPUs (Intel Xeon).", "Together these used 70 vCPU-minutes."]}}